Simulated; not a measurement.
{"material": "amorphous Zr₆₄Pb₃₆ oxide", "family": "optical oxide films and glasses", "design": {"base": "Zr", "second": "Pb", "second_percent": 36, "third": null, "third_percent": 0, "fourth": null, "fourth_percent": 0}, "nominal_atomic_percent": {"O": 62.12, "Pb": 13.64, "Zr": 24.24}, "method": "One cell of this glass, which learned potentials quenched from the melt and DFT then relaxed. One cell's values scatter about the glass's. Springs kept the hot anions from pairing. So fast a quench leaves more disorder than a real glass has, and the composition may really crystallise or unmix. VASP then calculated the cells in r²SCAN+rVV10 at one k-point, without spin. A cell counts as relaxed if no force is over 0.15 eV/Å. A learned potential proposes how the ions follow a strain or a field, and directions in which it slides are pinned. That can leave one cell's modulus a fifth too high. The moduli are Voigt's averages, an upper bound. Neighbours are counted within 1.32 times the cation's usual distance to its three nearest anions, and their means are over the cations. The mean bond length averages each kind of bond's median. The formation energy is from the elements' crystals and molecules, whose runs had their own cutoff and k-meshes, with no correction. The electrons' responses are plain r²SCAN's. The spectrum is of independent electrons on a finer mesh, with the empty bands raised by HSE06's shift. Tauc's line is fitted where α is 30,000 to 200,000 per cm, and no gap is given where it ends well below the cells' lowest transitions. The index is at 633 nm, from ε∞ in a finite field, with that spectrum's dispersion.", "check_against_measurements": {"summary": "Against measurements on dense films and bulk glasses of oxides and oxynitrides, this method's mean error, and its root-mean-square error in a change, were: density 1% low and 5% (45 cases); Young's modulus 18% low and 21% (29 cases); index 1% high and 3% (34 cases); dielectric constant κ 3% low and 37% (76 cases); Tauc gap 13% low and 23% (31 cases, and 1 with no value). Over amorphous materials of all sorts, they were 1% high and 2% for 50 bond lengths, and 1% high and 13% for 53 coordination numbers. No formation energy or thermal conductivity was compared.", "properties": {"density": {"bar": "met", "least_change_taken_as_resolved": "12%"}, "Young's modulus": {"bar": "missed, with an error in a change of 21% (23% among films), against a bar of 11% and 64% for predicting no change", "least_change_taken_as_resolved": "26%"}, "refractive index": {"bar": "missed, with an error in a change of 4.1% among films, against a bar of 3.5% and 19% for predicting no change", "least_change_taken_as_resolved": "7%"}, "dielectric constant κ": {"bar": "missed, with an error in a change of 37% (45% among films), against a bar of 15% and 90% for predicting no change", "least_change_taken_as_resolved": "57%"}, "Tauc gap": {"bar": "missed, with an error in a change of 23%, against a bar of 9% and 39% for predicting no change", "least_change_taken_as_resolved": "26%"}, "mean bond length": {"bar": "missed, with an error in a change of 2.7% among films, against a bar of 2% and 22% for predicting no change", "least_change_taken_as_resolved": "4%"}, "mean coordination number": {"bar": "missed, with an error in a change of 13% (15% among films), against a bar of 10% and 69% for predicting no change", "least_change_taken_as_resolved": "17%"}}}, "caution": "Some of these results are doubtful; see the notes after them.", "atoms_in_the_cell": {"O": 61, "Pb": 13, "Zr": 24}, "density_g_per_cm3": 6.576, "youngs_modulus_gpa": 83.32, "mean_coordination": 5.973, "mean_bond_length_angstrom": 2.229, "formation_energy_ev_per_atom": -2.996, "static_dielectric_constant": 28.692, "refractive_index": 2.263, "bulk_modulus_gpa": 69.468, "shear_modulus_gpa": 32.044, "electronic_dielectric_constant": 4.858, "hse06_gap_between_levels_at_gamma_ev": 3.8, "failures": [], "structure_from_the_learned_potential": {"cubic_cell_side_angstrom": 11.52, "positions_angstrom": {"O": [[8.058, 6.567, 6.354], [8.007, 10.961, 4.736], [10.295, 7.731, 8.591], [7.678, 2.08, 0.984], [8.94, 9.265, 6.649], [5.952, 7.171, 4.522], [10.841, 10.717, 3.228], [6.867, 4.528, 10.428], [4.066, 7.336, 2.484], [3.483, 10.701, 3.385], [2.753, 2.535, 6.435], [6.621, 6.223, 8.508], [6.003, 9.223, 2.743], [7.262, 7.997, 0.744], [10.311, 1.975, 8.076], [4.895, 5.025, 6.805], [4.851, 7.455, 10.304], [0.37, 9.45, 5.403], [8.813, 6.469, 10.264], [8.081, 6.159, 3.038], [6.602, 8.586, 7.383], [11.212, 7.378, 1.303], [1.156, 0.675, 8.538], [0.953, 9.526, 1.667], [3.381, 9.706, 9.463], [0.906, 2.84, 11.499], [8.561, 10.721, 1.517], [10.248, 1.784, 2.115], [3.6, 7.418, 5.378], [4.265, 3.619, 8.945], [5.848, 10.458, 10.772], [9.736, 9.072, 11.435], [1.557, 8.164, 7.493], [7.904, 0.451, 7.395], [11.424, 5.473, 10.432], [1.538, 0.721, 2.223], [4.204, 7.998, 7.803], [9.502, 8.516, 3.663], [7.412, 8.564, 9.715], [5.406, 10.898, 7.977], [9.683, 4.733, 4.754], [2.093, 8.633, 3.762], [1.733, 0.486, 5.156], [1.814, 5.378, 5.999], [11.484, 3.177, 5.806], [0.81, 8.64, 10.062], [7.791, 3.293, 7.747], [5.295, 9.98, 5.433], [11.185, 6.683, 5.113], [2.283, 5.821, 8.798], [1.718, 3.273, 3.512], [6.425, 2.078, 9.659], [8.441, 0.022, 10.35], [11.214, 0.424, 11.149], [2.304, 7.068, 11.517], [10.697, 0.398, 5.94], [11.025, 4.247, 2.544], [9.627, 2.488, 10.487], [1.612, 6.093, 3.287], [1.204, 3.362, 8.52], [6.023, 5.707, 1.058]], "Pb": [[3.297, 1.82, 4.274], [3.717, 5.537, 3.911], [3.398, 10.185, 7.01], [2.242, 4.751, 10.856], [9.245, 2.234, 5.948], [1.679, 11.019, 0.116], [11.421, 9.696, 8.109], [4.659, 0.707, 9.665], [9.53, 4.61, 11.417], [5.896, 3.134, 0.309], [6.705, 11.295, 2.951], [11.494, 5.239, 7.991], [8.785, 3.821, 2.914]], "Zr": [[6.19, 4.173, 8.508], [9.29, 1.006, 0.542], [10.309, 9.216, 1.93], [6.66, 6.587, 10.802], [0.3, 4.685, 4.429], [1.42, 10.637, 3.629], [8.347, 7.543, 8.098], [9.125, 6.692, 4.683], [5.42, 9.088, 9.183], [7.709, 9.845, 11.3], [1.459, 7.592, 5.541], [0.826, 1.582, 6.706], [4.312, 8.94, 3.905], [3.009, 4.232, 7.48], [0.086, 1.942, 9.733], [6.388, 7.166, 2.406], [10.769, 7.486, 10.67], [1.754, 7.54, 1.861], [9.992, 10.24, 5.072], [2.634, 7.802, 9.465], [5.482, 6.979, 6.507], [0.574, 2.495, 1.952], [7.052, 10.394, 6.483], [8.298, 1.614, 8.944]]}}, "structure_relaxed_by_dft": {"cubic_cell_side_angstrom": 11.394, "positions_angstrom": {"O": [[7.87, 6.42, 6.337], [7.908, 10.903, 4.662], [10.262, 7.588, 8.438], [7.575, 2.064, 0.967], [8.84, 9.108, 6.526], [5.973, 7.183, 4.47], [10.725, 10.599, 3.144], [6.845, 4.449, 10.316], [4.01, 7.225, 2.431], [3.481, 10.609, 3.326], [2.77, 2.493, 6.381], [6.482, 6.16, 8.452], [5.907, 9.139, 2.624], [7.215, 7.849, 0.726], [10.261, 1.907, 8.011], [4.888, 4.889, 6.683], [4.762, 7.416, 10.235], [0.368, 9.372, 5.342], [8.713, 6.413, 10.083], [7.981, 6.043, 2.976], [6.526, 8.505, 7.293], [11.075, 7.258, 1.286], [1.219, 0.591, 8.44], [0.979, 9.383, 1.636], [3.332, 9.67, 9.329], [0.967, 2.802, 11.38], [8.444, 10.602, 1.523], [10.141, 1.758, 2.141], [3.602, 7.273, 5.318], [4.186, 3.685, 8.942], [5.747, 10.372, 10.69], [9.623, 8.963, 11.276], [1.578, 8.18, 7.414], [7.889, 0.473, 7.278], [11.271, 5.367, 10.314], [1.558, 0.723, 2.205], [4.163, 7.875, 7.738], [9.341, 8.429, 3.608], [7.318, 8.491, 9.602], [5.36, 10.837, 7.885], [9.521, 4.696, 4.746], [2.097, 8.537, 3.751], [1.746, 0.487, 5.102], [1.777, 5.334, 5.951], [11.337, 3.172, 5.782], [0.812, 8.656, 9.976], [7.81, 3.293, 7.644], [5.246, 9.954, 5.332], [11.02, 6.65, 5.065], [2.199, 5.771, 8.694], [1.731, 3.259, 3.496], [6.342, 2.081, 9.451], [8.35, 0.012, 10.239], [11.102, 0.369, 11.039], [2.242, 6.99, 11.357], [10.588, 0.422, 5.83], [10.866, 4.207, 2.523], [9.568, 2.471, 10.409], [1.581, 6.012, 3.275], [1.227, 3.283, 8.429], [5.911, 5.571, 1.034]], "Pb": [[3.333, 1.776, 4.22], [3.656, 5.383, 3.879], [3.25, 10.181, 6.962], [2.344, 4.656, 10.723], [9.068, 2.205, 5.841], [1.718, 10.789, 0.01], [11.241, 9.666, 8.016], [4.557, 0.725, 9.615], [9.407, 4.581, 11.359], [5.771, 3.149, 0.341], [6.537, 11.237, 2.912], [11.222, 5.072, 7.911], [8.599, 3.722, 2.909]], "Zr": [[6.142, 4.087, 8.394], [9.203, 0.978, 0.573], [10.19, 9.076, 1.879], [6.564, 6.498, 10.656], [0.232, 4.662, 4.389], [1.411, 10.527, 3.571], [8.273, 7.44, 8.034], [8.94, 6.636, 4.655], [5.353, 9.023, 9.05], [7.589, 9.733, 11.21], [1.444, 7.511, 5.498], [0.815, 1.571, 6.642], [4.286, 8.846, 3.872], [2.963, 4.212, 7.391], [0.135, 1.883, 9.66], [6.293, 7.065, 2.363], [10.701, 7.389, 10.531], [1.781, 7.439, 1.847], [9.865, 10.137, 4.975], [2.618, 7.72, 9.346], [5.457, 6.87, 6.445], [0.603, 2.47, 1.948], [6.96, 10.31, 6.402], [8.251, 1.599, 8.865]]}}, "notes_on_the_results": {"known_limit": "In the comparison with measurements, five of nine films with much La or Zr had a calculated κ of 1.6 to 1.8 times the measured one, though two of LaLuO₃ had a third too little. So a rise in κ that comes from adding either may not be real. "}, "run_times": ["melt and quench on the learned potential PET-MAD-S 1.6 (with VASP's single points, to correct its pressure), 6 runs (98 to 100 atoms): 6,978 to 7,746 s each on 4 vCPUs (AMD EPYC).", "r²SCAN+rVV10 relaxation in VASP, 6 runs (98 to 100 atoms): 680 to 1,898 s each on 16 vCPUs (AMD EPYC, Intel Xeon).", "r²SCAN response to a field in VASP, 4 runs (98 to 100 atoms): 2,257 to 3,272 s each on 16 vCPUs (AMD EPYC).", "r²SCAN response to a field in VASP (again, by damped steps, as the Born charges had missed their sum rule), 4 runs (98 to 100 atoms): 2,441 to 2,790 s each on 16 vCPUs (Intel Xeon).", "r²SCAN+rVV10 force constants in VASP, 4 runs (98 to 100 atoms): 749 to 1,149 s each on 16 vCPUs (AMD EPYC).", "r²SCAN+rVV10 elastic constants in VASP, 6 runs (98 to 100 atoms): 1,317 to 1,886 s each on 16 vCPUs (AMD EPYC, Intel Xeon).", "HSE06 levels in VASP, 4 runs (98 to 100 atoms): 342 to 454 s each on 16 vCPUs (AMD EPYC, Intel Xeon).", "r²SCAN optical spectrum in VASP, 4 runs (98 to 100 atoms): 1,211 to 2,054 s each on 16 vCPUs (AMD EPYC, Intel Xeon)."]}